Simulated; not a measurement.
{"formula": "AlSiAs3", "space_group": "Pnma", "property": "band gap under pressure", "method": {"name": "r²SCAN, from cells of slightly less and more volume with the shape and atoms relaxed, at 0 K", "program": "dft", "known_error": "In our tests of r²SCAN on nine mostly stiff crystals without moments, the gap's dE/d ln V was on average 1.0 eV from the measured one and its dE/dP 7 meV per GPa, though a soft crystal's error per GPa can be many times that."}, "caution": "The crystal's structure or ground state is in some doubt; see the notes after the results.", "structure": {"cell": {"a": 6.134, "b": 10.359, "c": 6.414}, "sites": [["Al", "4a", 0, 0, 0], ["Si", "4c", 0.0029, 0.25, 0.4375], ["As", "4c", 0.1124, 0.25, 0.0854], ["As", "8d", 0.1178, 0.0614, 0.6128]], "relaxed_in": "r²SCAN", "starting_structure": "a calculated one from the Alexandria database"}, "values": {"gap_slope_with_pressure_meV_per_GPa": -24.5, "gap_slope_with_log_volume_eV": 1.79, "least_direct_gap_slope_with_log_volume_eV": -3.39, "hydrostatic_bulk_modulus_GPa": 73.2}, "ground_state": {"method": "r²SCAN", "program": "dft", "energy_above_hull_meV_per_atom": 74, "band_gap_eV": 0.2, "magnetic_order": "none"}, "notes_on_the_results": {"notes": ["With 1% less and more volume (steps of 0.01 in ln V), and the shape and atoms relaxed, the pressure changes by +0.75 and −0.71 GPa, which is a bulk modulus of 73.2 GPa. Each 1% of volume changes a by 0.25%, b by 0.31% and c by 0.44%.", "The r²SCAN gap changes by −18 meV when squeezed and by +18 meV when stretched, so dE/d ln V is 1.79 eV and dE/dP is −24.5 meV per GPa.", "The least direct gap changes by +34 meV when squeezed and by −34 meV when stretched, so its dE/d ln V is −3.39 eV and its dE/dP is 46.4 meV per GPa.", "The remaining notes are on the crystal's structure and ground state.", "In r²SCAN, a gap as narrow as this crystal's is often half the real one, or less."]}, "run_times": {"this_property": ["r²SCAN relaxation in a fixed cell, 6 runs (20 atoms, 90 k-points): from 10 s (1 step) to 35 s (4 steps) on 16 vCPUs (AMD EPYC), summing to 2.0 min.", "r²SCAN single point with band energies, 3 runs (20 atoms, 75 k-points, bands at 91 k-points): 16 to 19 s each on 16 vCPUs (AMD EPYC), summing to 51 s.", "Together these used 46 vCPU-minutes."]}}